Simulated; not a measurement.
{"material": "amorphous Si₅₃Al₄₇ oxynitride with 39% N", "nominal_atomic_percent": {"Al": 18.97, "N": 23.26, "O": 36.37, "Si": 21.4}, "how_its_cells_were_made": "The learned potential PET-MAD-S 1.6 cooled 6 melts of about 100 atoms (starting temperature 3800 to 4200 K) at 84 to 92 K/ps, with its pressure corrected to DFT's, to 45% of their starting temperature, and then to 300 K in a few ps. VASP, in r²SCAN+rVV10 without spin, then relaxed each glass's atoms and volume at 0 K. Springs kept the hot anions from pairing. So fast a quench leaves more disorder than a real glass has, and the composition may really crystallise or unmix.", "cells": 6, "density": {"method": "The volume that VASP's r²SCAN+rVV10 gave after the learned potential's quench.", "known_error": "It was 4% from the measured density (root mean square) in 45 oxide glasses and dense films.", "g_per_cm3": 2.95}, "thermal_conductivity": {"method": "Calculated by the harmonic theory of Allen and Feldman, in r²SCAN+rVV10 without spin, by our plane-wave PAW DFT code. That relaxed each cell's atoms again at its volume, to 0.003 eV/Å, and found its force constants by perturbation theory, at 500 eV and Γ. They were interpolated to 4×4×4 wavevectors, with the long-ranged forces of the Born charges. A mode's diffusivity sums its couplings to the others by the heat flux, and we gave that sum's delta function a Gaussian's standard deviation of 1.6 to 1.7 meV, which is four spacings of the lower half of the modes. The modes have Bose–Einstein statistics, and the structure is frozen at every temperature. Anharmonicity, the long free paths of sound waves, any electrons' heat and a film's interfaces are left out.", "known_error": "It usually reads low, and it failed its check on films. For about 55 bulk oxide glasses at room temperature, it gave a median 0.8 of the measured value, and 0.65 to 1.1 for eight in ten. About a quarter of those were measured as diffusivities, which we multiplied by our own heat capacities. For 19 oxide and nitride films the median was 0.8 too, but that range was 0.5 to 1.6, and it predicted the changes between one laboratory's films no better than assuming none. In–Zn and In–Ga–Zn oxides read 0.45 to 0.75, and no oxide of Hf or Zr could be checked. Other temperatures are nearly unchecked, and the cold values can be much lower still, as Si₃N₄'s was at 100 K.", "numerical_tests": "In tests on three to fourteen oxide cells each, other k-points, a higher cutoff or HSE06 moved the value at 300 K by under 2%. Twice the atoms moved Al₂O₃'s by 2%, and SiO₂'s by −1 ± 8%. VASP's force constants, with our own sum, agreed within 3% in two cells.", "cautions": ["Some of these results are doubtful; see the notes after them."], "at_300_k_w_per_m_k": 1.28, "its_standard_error_over_the_cells": 0.03, "by_cell_at_300_k_w_per_m_k": {"1": 1.33, "2": 1.28, "3": 1.22, "4": 1.29, "5": 1.15, "6": 1.38}, "thermal_diffusivity_at_300_k_mm2_per_s": 0.584, "by_temperature_w_per_m_k": {"100 K": 0.501, "150 K": 0.785, "200 K": 0.999, "250 K": 1.16, "300 K": 1.28, "400 K": 1.43, "500 K": 1.53, "600 K": 1.59}, "notes_on_the_results": {"cautions": ["In cells 1, 2, 4 and 6, halving or doubling the Gaussian changes the value at 100 K by 13 to 18%."]}}, "minimum_thermal_conductivity": {"method": "Cahill and Pohl's formula, for comparison, with the speeds of sound from Voigt's averages of VASP's r²SCAN+rVV10 elastic constants. For those a learned potential proposed how the ions follow a strain.", "known_error": "For about 75 oxides and nitrides, the value at 300 K was a median 1.0 times the measured one, and 0.7 to 1.6 for eight in ten. Such cells' Young's moduli average about a fifth under the measured ones, so the speeds are probably a tenth low.", "longitudinal_and_transverse_speeds_km_per_s": [8.45, 4.8], "at_300_k_w_per_m_k": 1.5, "at_high_temperature_w_per_m_k": 2.0}, "thermodynamics": {"method": "Our harmonic sums over the same r²SCAN+rVV10 modes of our DFT code, at constant volume.", "known_error": "They weren't checked against measurements. They leave out anharmonicity, expansion, the glass transition and the configurational entropy.", "heat_capacity_j_per_g_k": {"100 K": 0.207, "150 K": 0.37, "200 K": 0.515, "250 K": 0.638, "300 K": 0.74, "400 K": 0.888, "500 K": 0.984, "600 K": 1.05}, "vibrational_entropy_at_300_k_j_per_k_and_mole_of_atoms": 12.1, "zero_point_energy_mev_per_atom": 101.0}, "vibrations": {"method": "Our sums over the same harmonic r²SCAN+rVV10 modes and Allen–Feldman diffusivities of our DFT code, with the cells pooled. A participation ratio is 1 where all atoms share a mode's energy equally.", "known_error": "They weren't checked against measurements. In four cells of various glasses, VASP's wavenumbers agreed within about 5 cm⁻¹ (root mean square). So small a cell describes the lowest band poorly, and overstates a localised mode's participation ratio.", "columns": ["per cent of the modes", "their mean diffusivity in mm²/s", "per cent of the conductivity at 300 K", "their mean participation ratio at Γ", "per cent of the infrared intensity at Γ, by the Born charges of every cell"], "by_wavenumber_per_cm": {"0 to 100": [1.8, 1.709, 8.7, 0.29, 0.2], "100 to 200": [9.7, 0.808, 21.5, 0.46, 1.3], "200 to 300": [13.7, 0.69, 24.0, 0.47, 2.8], "300 to 400": [13.8, 0.611, 19.1, 0.48, 5.3], "400 to 500": [11.4, 0.486, 11.0, 0.46, 8.4], "500 to 600": [9.7, 0.409, 6.6, 0.43, 8.6], "600 to 700": [9.1, 0.329, 4.1, 0.37, 11.7], "700 to 800": [8.5, 0.238, 2.2, 0.28, 14.0], "800 to 900": [6.8, 0.206, 1.2, 0.19, 15.5], "900 to 1000": [6.2, 0.2, 0.8, 0.15, 14.0], "1000 to 1100": [5.5, 0.239, 0.6, 0.14, 12.1], "1100 to 1200": [3.3, 0.223, 0.3, 0.09, 5.2], "1200 to 1300": [0.5, 0.084, 0.0, 0.04, 0.9], "1300 to 1400": [0.1, 0.021, 0.0, 0.01, 0.2]}}, "dielectric_response": {"method": "Perturbation theory in r²SCAN+rVV10 by our DFT code, on a shifted 2×2×2 mesh, with the ions' part from the harmonic modes at Γ. One soft mode can dominate that part in a cell, so these are medians over every cell.", "known_error": "These weren't themselves checked against measurements. In 356 oxide cells both constants were a median 2% above those of a method in VASP, whose static constant erred by about 25% against measured oxides. That one was 1.6 to 1.8 times too high for five of nine films with much La or Zr, and only 0.4 to 0.6 of the four highest measured constants, those of Nb₂O₅, SrTa₂O₆, LaLuO₃ and a bismuth borate.", "electronic_dielectric_constant": 3.18, "static_dielectric_constant": 7.85, "mean_born_charges_e": {"Al": 2.78, "N": -2.21, "O": -1.92, "Si": 3.17}}, "run_times": ["r²SCAN+rVV10 relaxation, perturbation theory with a field and Allen–Feldman sums in our DFT code, 6 runs (99 to 102 atoms): 304 to 447 s each on 16 vCPUs (AMD EPYC)."]}